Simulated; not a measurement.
{"formula": "La5Ru2Au", "space_group": "I4/mcm", "property": "Bader charges", "method": {"name": "r²SCAN, with Bader's analysis of the density", "program": "our DFT code", "known_error": "In our tests on over 100 crystals, our DFT code's and VASP's mean charges of an element differed by 0.01 e in the median, and by about 0.3 e at most, in perchlorates, where our DFT code's match a calculation with all the electrons."}, "notes": ["Sites are numbered by element in the order of the structure's list, and are given only where an element's atoms differ by 0.05 e or more.", "A Bader charge is not an oxidation state: in a salt it's usually smaller, and in an alloy it also counts how the atoms share the space.", "Our own script averages the atoms' charges, and gives any maximum of the density on a bond between two like atoms of a non-metal or metalloid to those atoms.", "Electrons between the atoms, as in an electride, count as an atom's unless the density has a maximum there.", "The values leave out spin–orbit coupling."], "structure": {"cell": {"a": 7.893, "c": 14.145}, "sites": [["La", "4c", 0, 0, 0], ["La", "16l", 0.1659, 0.6659, 0.1324], ["Ru", "8h", 0.3582, 0.8582, 0], ["Au", "4a", 0, 0, 0.25]], "relaxed_in": "r²SCAN", "starting_structure": "a calculated one from the Alexandria database"}, "values": {"mean_charges_e": {"La": 1.04, "Ru": -1.68, "Au": -1.86}, "charges_of_unlike_sites_e": {"La1": 0.99, "La2": 1.06}, "mean_basin_volumes_Å3": {"La": 25.7, "Ru": 27.0, "Au": 37.7}}, "ground_state": {"method": "r²SCAN", "program": "our DFT code", "energy_above_hull_meV_per_atom": 20, "magnetic_order": "none"}, "run_times": {"this_property": ["Our DFT code, r²SCAN single point with Bader charges (16 atoms, 200 k-points): 55 s on 4 vCPUs (AMD EPYC)."]}}